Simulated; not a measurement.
{"formula": "Sc4ZrNi2Bi", "space_group": "I4/mcm", "property": "orbital make-up of the electronic states", "method": {"name": "r²SCAN, with Löwdin's projections of the states", "program": "our DFT code", "known_error": "In our tests on 61 crystals, our DFT code and VASP agreed within 0.05 eV on a centre and 1 point on a share nine times in ten, but another choice of orbitals often changes a share by 10 to 60% of itself, and typically moves a centre by 0.1 eV, or by 0.3 for an early metal's d and 0.7 for a metal's p."}, "notes": ["Our DFT code projects the states on free atoms' orbitals, made orthogonal by Löwdin's method, and our own script averages over energy, so counts and shares are approximate.", "A shell's centre is the mean energy of the middle 80% of its filled states, over all its element's atoms, and its marks are the means around their 10% and 90% points. Its count includes its share of the bonds, so a formally empty shell has one too.", "Energies are from the Fermi level, and states are counted down to −12 eV, or −17 for Sc 3d, Zr 4d, Bi 6s and Bi 6p. A shell may have gaps between its marks, so its centre is a mean and needn't be a level. Weight in a distant band can pull a mark far out, and the centre too.", "Densities of states are of both spins, and are converged to about 5%, except beside narrow peaks and in dips. Those at the Fermi level are averaged over about 0.1 eV, so beside a steep edge they take in its tail.", "The rest of the states lies in shells that aren't named, such as most elements' outer s, or in no orbital, as between the atoms. Most metals' empty p shells aren't projected on, so their neighbours' counts and shares take in part of that weight.", "The d shell of Sc is wide enough to take in part of the neighbours' states, so its weight in the filled states and at the Fermi level can be too high.", "These states are calculated without spin–orbit coupling, which would split Bi 6p."], "caution": "The crystal's structure or ground state is in some doubt; see the notes after the results.", "structure": {"cell": {"a": 6.963, "c": 13.539}, "sites": [["Sc", "16l", 0.1578, 0.6578, 0.1322], ["Zr", "4c", 0, 0, 0], ["Ni", "8h", 0.3643, 0.8643, 0], ["Bi", "4a", 0, 0, 0.25]], "relaxed_in": "r²SCAN", "starting_structure": "a calculated one, made by putting other elements into a structure from the Materials Project or the Crystallography Open Database and relaxing it with the learned potential PET-OMat"}, "values": {"filled_shells": {"Sc 3d": {"electrons_per_atom": 1.8, "centre_eV": -1.58, "lower_mark_eV": -3.7, "upper_mark_eV": -0.2}, "Zr 4d": {"electrons_per_atom": 3.3, "centre_eV": -1.9, "lower_mark_eV": -3.8, "upper_mark_eV": -0.3}, "Ni 3d": {"electrons_per_atom": 8.8, "centre_eV": -2.28, "lower_mark_eV": -2.9, "upper_mark_eV": -1.5}, "Bi 6s": {"electrons_per_atom": 1.6, "centre_eV": -11.65, "lower_mark_eV": -11.8, "upper_mark_eV": -9.7}, "Bi 6p": {"electrons_per_atom": 4.0, "centre_eV": -3.28, "lower_mark_eV": -4.5, "upper_mark_eV": -1.5}}, "states_at_the_fermi_level_per_eV_per_atom": 0.77, "mean_states_per_eV_per_atom_in_ranges_from_the_fermi_level": {"−1.5 to 0 eV": 0.74, "−0.3 to 0 eV": 0.89, "0 to 0.3 eV": 0.76, "0 to 1.5 eV": 1.14}, "shares_at_the_fermi_level_percent": {"Sc 3d": 54, "Zr 4d": 17, "Ni 3d": 9, "Bi 6p": 1, "the rest": 18}, "states_at_the_fermi_level_per_eV_per_atom_of_its_element": {"Sc 3d": 0.83, "Zr 4d": 1.05, "Ni 3d": 0.29, "Bi 6s": 0.005, "Bi 6p": 0.074}}, "ground_state": {"method": "r²SCAN", "program": "our DFT code", "energy_above_hull_meV_per_atom": 50, "magnetic_order": "ferromagnetic", "kind_of_order_is_decided_in_this_method": false}, "notes_on_the_results": {"notes": ["Within 1.5 eV of the Fermi level the density of states, per eV and atom and averaged over about 0.1 eV, is highest (1.76) at +1.10 eV. It stays above half of that from +0.23 to +1.28 eV. Within 1.5 eV of the Fermi level it is lowest (0.36) at the lower end of that range.", "The remaining notes are on the crystal's structure and ground state.", "The magnetic order is undecided, since no order with opposed spins was tried. DFT often gives a metal weak moments that the real one lacks, so this one's may not be real."]}, "run_times": {"this_property": ["Our DFT code, r²SCAN single point with density of states (16 atoms, 6×6×6 k-mesh, 11×11×11 k-mesh for the density of states, spin-polarised): 1.8 min on 16 vCPUs (AMD EPYC)."]}}